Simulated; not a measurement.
{"formula": "Cs3LiNp3Se8", "space_group": "R-3m", "property": "orbital make-up of the electronic states", "method": {"name": "r²SCAN+rVV10, with Löwdin's projections of the states", "program": "our DFT code", "known_error": "In our tests on 61 crystals, our DFT code and VASP agreed within 0.05 eV on a centre and 1 point on a share nine times in ten, but another choice of orbitals often changes a share by 10 to 60% of itself, and typically moves a centre by 0.1 eV, or by 0.3 for an early metal's d and 0.7 for a metal's p."}, "notes": ["Our DFT code projects the states on free atoms' orbitals, made orthogonal by Löwdin's method, and our own script averages over energy, so counts and shares are approximate.", "A shell's centre is the mean energy of the middle 80% of its filled states, over all its element's atoms, and its marks are the means around their 10% and 90% points. Its count includes its share of the bonds, so a formally empty shell has one too.", "Energies are from the valence-band top, and states are counted down to −12 eV, or −17 for Cs 5p, Np 6d and Se 4p. A shell may have gaps between its marks, so its centre is a mean and needn't be a level. Weight in a distant band can pull a mark far out, and the centre too.", "In reality the 5f states of Np are much changed by spin–orbit coupling and by correlation, which are left out, so their figures are only a rough guide.", "The shares of the highest filled and the lowest empty state are means over any states that are degenerate with them. Those within 0.3 eV can differ, since a flatter band nearby can outweigh that state.", "The rest of the states lies in shells that aren't named, such as most elements' outer s, or in no orbital, as between the atoms. Most metals' empty p shells aren't projected on, so their neighbours' counts and shares take in part of that weight.", "The empty d shell of Cs isn't projected on, so the other atoms' shares take in part of that weight.", "The d shell of Np is wide enough to take in part of the neighbours' states, so its weight in the filled states can be too high.", "These states are calculated without spin–orbit coupling, which would split Cs 5p and Se 4p.", "The remaining notes are on the crystal's structure and ground state.", "A partly filled 5f shell has several states in r²SCAN, and a calculation can end in one that is up to 0.1 eV per atom above the lowest, with another gap and another ranking of the magnetic orders.", "The ground state's moments on neptunium are the spins alone, without the orbital moments that spin–orbit coupling brings. The real moments on neptunium, and their order, may be quite different, or they may vanish.", "r²SCAN puts the filled 5f levels of neptunium too high and the empty ones too low, so the real gap may be much wider than r²SCAN's.", "r²SCAN+rVV10 can choose the wrong magnetic order, or give one to a crystal that really has none."], "structure": {"cell": {"a": 8.368, "c": 25.001}, "sites": [["Cs", "9d", 0.5, 0, 0.5], ["Li", "3a", 0, 0, 0], ["Np", "9e", 0.5, 0, 0], ["Se", "6c", 0, 0, 0.27], ["Se", "18h", 0.1606, 0.8394, 0.6066]], "relaxed_in": "r²SCAN+rVV10", "starting_structure": "a calculated one from the Alexandria database"}, "values": {"filled_shells": {"Cs 5p": {"electrons_per_atom": 6.0, "centre_eV": -8.5, "lower_mark_eV": -8.9, "upper_mark_eV": -8.3}, "Np 6d": {"electrons_per_atom": 2.3, "centre_eV": null, "lower_mark_eV": null, "upper_mark_eV": -1.3}, "Np 5f": {"electrons_per_atom": 3.9, "centre_eV": -0.79, "lower_mark_eV": -1.7, "upper_mark_eV": -0.2}, "Se 4p": {"electrons_per_atom": 4.6, "centre_eV": -1.7, "lower_mark_eV": -2.9, "upper_mark_eV": -0.5}}, "shares_within_0.3_eV_of_the_valence_band_top_percent": {"Se 4p": 51, "Np 5f": 45, "Np 6d": 2, "the rest": 2}, "shares_within_0.3_eV_of_the_conduction_band_bottom_percent": {"Np 5f": 82, "Se 4p": 13, "Np 6d": 3, "the rest": 2}, "shares_of_the_highest_filled_state_percent": {"Se 4p": 70, "Np 5f": 29, "the rest": 1}, "shares_of_the_lowest_empty_state_percent": {"Np 5f": 84, "Se 4p": 11, "Np 6d": 2, "the rest": 2}}, "ground_state": {"method": "r²SCAN+rVV10", "program": "our DFT code", "energy_above_hull_meV_per_atom": 60, "magnetic_order": "antiferromagnetic"}, "notes_on_the_results": {"notes": ["Part of Np 6d lies far down, among the s bands, which pull its lower mark down to −11.8 eV, and can pull its centre too, which comes out at −3.47 eV, so neither is given as a value.", "The highest energy at which Cs 5p holds most of the states is −8.22 eV, and the next band begins 4.65 eV above that."]}, "run_times": {"this_property": ["Our DFT code, r²SCAN+rVV10 single point with density of states (30 atoms, 36 k-points, 210-point k-mesh for the density of states, spin-polarised): 38 min on 16 vCPUs (Intel Xeon)."]}}